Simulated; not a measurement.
{"material": "amorphous SiO₂/largely crystalline HfO₂ with an oxide layer of 75% Ce and 25% Ac", "family": "dipole layers between amorphous silica and largely crystalline hafnia", "design": {"dopant": "Ac", "codopant": "Ce", "share": 75}, "added_cations_1e14_per_cm2": {"Ac": 1.81, "Ce": 5.44}, "method": "Learned potentials made this structure. NEP89 quenched the two films, and PET-MAD relaxed them, and then, with every mass set to 25 u, melted the middle of the stack at 5000 K, held it at 3200 K for 4.5 ps, cooled it to 1400 K in 9 ps and then to 100 K, and relaxed it. r²SCAN at 500 eV (PAW, Γ point, dipole correction) then relaxed it for up to 12 steps, towards 0.12 eV/Å. Atoms tagged 0 stayed where the potentials put them, and those tagged 2 moved as one body. The undoped stacks' and crystalline oxides' values were calculated beforehand in the DFT code, with the same PAW files. A threshold shift is the vacuum step of a blank, which is the same stack with a layer of HfO₂, less this stack's.", "check_against_measurements": "This method missed its check: for six elements, differences between mean shifts were 0.32 V off, where 0.25 was allowed and predicting no change gives 0.44. That supports a large change's direction, and not its size. The other quantities are unchecked. No measured shift was compared for Ac. No measured shift was compared for Ce.", "limits": "There is no silicon channel, gate metal or fixed charge, and the layer was put at the interface by hand. The potentials have no explicit long-range electrostatics. PET-MAD's energies favour large dipoles more than r²SCAN's do, so it probably exaggerates differences between layers. The slab's free faces can set its gap. The melt's height is fixed by an assumed volume for each oxide, which the added thickness mostly repeats.", "note": "This is one small glass. Its step scatters from glass to glass by 0.6 to 1.2 V, depending on the layer, so only the mean of many is a prediction. A state's shares are as the DFT code divides it among the atoms, and another division would give other shares.", "zero_of_the_shifts": "The blank only adds HfO₂ to HfO₂, which should shift nothing, yet its vacuum step lies 0.26 ± 0.05 V from that of the stack with no layer, for an unknown cause. So the zero of these shifts is unsure by about that much, and those from the blank were mostly more negative than the measured ones.", "threshold_shift_of_all_cells_V": {"mean": -0.595, "standard_error": 0.069, "cells": 121, "mean_from_the_stack_with_no_layer": -0.328}, "r2SCAN": {"vacuum_step_hafnia_less_silica_eV": -1.192, "slab_gap_eV": 1.814, "highest_filled_state_shares": {"Si": 0.0, "O": 0.95, "Hf": 0.05, "Ce": 0.0, "Ac": 0.0}, "lowest_empty_state_shares": {"Si": 0.0, "O": 0.04, "Hf": 0.0, "Ce": 0.95, "Ac": 0.0}, "threshold_shift_V": -0.649, "largest_force_left_eV_per_angstrom": 0.108, "dopants": {"Ac": {"effective_coordination_number": 6.8, "oxygen_bond_angstrom": 2.635, "share_of_its_oxygens_on_Si": 0.5, "share_of_its_oxygens_on_Hf": 0.5}, "Ce": {"effective_coordination_number": 5.55, "oxygen_bond_angstrom": 2.252, "share_of_its_oxygens_on_Si": 0.32, "share_of_its_oxygens_on_Hf": 0.68}}, "Si_O_Si_bridges": 41, "oxygens_on_one_Si": 14, "O_O_bonds": 0}, "structure_from_the_learned_potentials": {"cell_angstrom": [10.5, 10.5, 30.0], "elements": "Si O O O O Si Si O O O Si O Si O O Si Si O Si Si O O O O O O O Si O O Si O O O O O O O Si O Si Si O O Si O Si O O O O Si O O O O Si O O O Si O O Si O O Si O O Si Si Si O O O O Hf O O Hf Hf O O O O O Hf O O O O O Hf O O O Hf O O O O O O Hf O O Hf Hf Hf O O O O O Hf O O Hf Hf Hf O O Hf O O Hf O O O O Hf Hf O O Hf O Hf O Hf Hf O Hf Hf O Ce O O O O Ce O Ce O O O O Ac Ce Ce O Ac O O O Ce O O", "tags": "11111010010010001101010101001101001111001001101010010010000111100101101111211121121112111212112221221111212212122111111222222121212211222212222211111111111111111111111", "positions_angstrom": [[6.789, 3.932, 12.12], [4.178, 7.584, 12.352], [2.434, 8.464, 10.646], [5.849, 10.294, 14.048], [5.35, 3.813, 11.326], [1.683, 9.349, 6.136], [9.012, 7.312, 9.601], [3.358, 4.165, 8.732], [4.925, 0.256, 5.893], [8.636, 8.905, 9.78], [9.61, 0.079, 6.32], [5.833, 0.377, 8.36], [4.559, 2.342, 11.453], [0.012, 7.313, 9.012], [5.95, 8.423, 5.564], [5.747, 9.278, 8.63], [8.774, 2.414, 10.138], [3.645, 2.624, 12.75], [7.364, 8.308, 6.408], [8.782, 1.417, 14.812], [2.105, 6.207, 7.979], [10.087, 4.985, 12.361], [8.967, 1.576, 6.142], [7.652, 9.827, 11.999], [4.511, 8.769, 7.685], [5.194, 8.754, 10.093], [7.072, 8.589, 7.991], [4.584, 9.181, 6.09], [9.21, 0.936, 10.634], [2.254, 10.25, 12.547], [1.116, 0.447, 8.441], [5.679, 1.184, 11.8], [8.209, 4.13, 6.832], [3.106, 8.949, 5.413], [8.823, 7.008, 13.778], [1.012, 2.867, 11.814], [7.752, 2.971, 11.263], [6.338, 3.744, 13.676], [8.014, 2.541, 7.064], [8.266, 6.064, 8.732], [6.727, 0.409, 12.81], [0.682, 6.831, 7.607], [0.907, 7.991, 6.529], [10.41, 9.368, 11.692], [3.951, 7.85, 10.777], [1.533, 2.036, 8.426], [8.982, 9.877, 11.046], [8.243, 2.182, 8.636], [1.544, 5.114, 10.44], [2.145, 10.183, 7.448], [6.48, 2.259, 6.656], [1.48, 9.633, 11.256], [10.131, 0.107, 7.878], [10.202, 5.732, 6.951], [7.411, 5.415, 12.176], [7.892, 6.78, 6.239], [8.597, 5.654, 7.183], [3.987, 2.076, 7.466], [8.492, 9.428, 6.0], [9.096, 6.937, 11.136], [0.393, 4.191, 11.161], [3.823, 6.414, 9.991], [9.885, 3.6, 10.025], [5.31, 1.259, 7.097], [0.48, 10.253, 5.442], [3.711, 2.025, 10.098], [3.064, 2.584, 8.664], [1.308, 0.098, 9.976], [7.319, 8.4, 16.84], [2.675, 5.5, 9.299], [1.141, 5.09, 15.307], [8.872, 6.087, 12.454], [0.346, 5.093, 20.981], [4.663, 7.185, 14.857], [2.045, 9.194, 22.774], [2.015, 8.919, 15.667], [8.725, 7.068, 15.762], [6.157, 0.375, 18.337], [9.043, 9.194, 22.772], [6.623, 3.759, 15.712], [1.868, 6.47, 20.485], [3.795, 8.868, 24.586], [3.627, 5.387, 20.867], [1.888, 6.472, 14.902], [0.619, 10.264, 20.529], [2.041, 1.221, 22.572], [7.303, 9.224, 18.777], [0.872, 2.322, 16.805], [5.526, 5.568, 18.862], [5.544, 3.942, 22.772], [5.058, 2.851, 19.319], [9.045, 3.946, 22.776], [5.073, 6.747, 20.444], [5.708, 8.153, 19.192], [3.794, 1.175, 24.526], [0.293, 6.427, 24.537], [3.796, 10.307, 23.056], [7.859, 1.38, 13.464], [7.294, 6.426, 24.532], [2.045, 3.946, 22.771], [1.618, 4.913, 16.875], [7.325, 5.71, 16.117], [3.264, 7.989, 20.363], [5.709, 1.208, 20.267], [0.297, 3.616, 24.585], [7.281, 10.335, 20.733], [5.544, 7.721, 24.162], [0.293, 10.309, 23.057], [6.824, 4.084, 19.313], [7.293, 3.616, 24.587], [0.212, 7.702, 20.877], [0.293, 8.869, 24.585], [9.042, 1.222, 22.575], [9.178, 10.195, 18.625], [2.52, 10.031, 19.829], [7.205, 5.475, 20.939], [4.081, 0.14, 20.883], [10.359, 8.582, 19.1], [9.172, 6.137, 20.498], [9.043, 7.722, 24.163], [9.045, 6.473, 22.578], [3.795, 6.426, 24.534], [5.543, 2.47, 24.162], [5.542, 1.221, 22.576], [0.294, 1.176, 24.528], [6.108, 0.259, 16.208], [7.292, 8.867, 24.586], [3.448, 6.906, 17.68], [5.542, 6.469, 22.578], [10.13, 7.979, 16.892], [9.044, 2.47, 24.161], [2.043, 7.723, 24.166], [1.659, 9.043, 18.243], [8.52, 7.717, 19.435], [0.294, 5.061, 23.063], [5.545, 9.192, 22.77], [3.795, 5.059, 23.061], [7.295, 1.175, 24.533], [1.685, 7.247, 16.91], [7.295, 5.058, 23.06], [2.043, 6.473, 22.581], [2.044, 2.471, 24.158], [7.295, 10.309, 23.059], [3.794, 3.617, 24.586], [1.206, 0.249, 16.589], [8.073, 0.42, 15.875], [7.35, 2.491, 20.486], [10.183, 2.602, 19.165], [7.393, 3.313, 17.57], [9.235, 1.253, 20.263], [1.775, 3.954, 14.37], [3.753, 9.093, 14.324], [4.704, 9.345, 16.279], [0.815, 6.645, 18.739], [8.644, 2.952, 15.352], [10.33, 0.964, 14.593], [3.422, 3.075, 17.425], [9.762, 3.715, 17.382], [5.35, 7.013, 16.902], [8.758, 4.937, 18.937], [3.969, 5.236, 13.617], [2.713, 0.931, 15.178], [4.79, 4.672, 15.922], [10.045, 5.385, 15.588], [1.69, 1.814, 13.479], [5.427, 2.084, 16.073], [2.71, 0.905, 18.414]]}, "structure_after_r2SCAN": {"cell_angstrom": [10.5, 10.5, 30.0], "elements": "Si O O O O Si Si O O O Si O Si O O Si Si O Si Si O O O O O O O Si O O Si O O O O O O O Si O Si Si O O Si O Si O O O O Si O O O O Si O O O Si O O Si O O Si O O Si Si Si O O O O Hf O O Hf Hf O O O O O Hf O O O O O Hf O O O Hf O O O O O O Hf O O Hf Hf Hf O O O O O Hf O O Hf Hf Hf O O Hf O O Hf O O O O Hf Hf O O Hf O Hf O Hf Hf O Hf Hf O Ce O O O O Ce O Ce O O O O Ac Ce Ce O Ac O O O Ce O O", "tags": "11111010010010001101010101001101001111001001101010010010000111100101101111211121121112111212112221221111212212122111111222222121212211222212222211111111111111111111111", "positions_angstrom": [[6.865, 3.801, 12.051], [4.196, 7.541, 12.298], [2.451, 8.339, 10.519], [5.926, 10.044, 13.937], [5.432, 3.655, 11.252], [1.683, 9.349, 6.136], [9.018, 7.278, 9.596], [3.358, 4.165, 8.732], [4.925, 0.256, 5.893], [8.673, 8.869, 9.715], [9.61, 0.079, 6.32], [5.833, 0.377, 8.36], [4.647, 2.183, 11.382], [0.012, 7.313, 9.012], [5.95, 8.423, 5.564], [5.747, 9.278, 8.63], [8.857, 2.335, 10.104], [3.766, 2.404, 12.71], [7.364, 8.308, 6.408], [8.904, 1.152, 14.655], [2.105, 6.207, 7.979], [10.121, 4.886, 12.305], [8.967, 1.576, 6.142], [7.723, 9.666, 11.924], [4.511, 8.769, 7.685], [5.211, 8.729, 10.085], [7.072, 8.589, 7.991], [4.584, 9.181, 6.09], [9.292, 0.853, 10.586], [2.351, 10.053, 12.454], [1.116, 0.447, 8.441], [5.753, 1.001, 11.685], [8.209, 4.13, 6.832], [3.106, 8.949, 5.413], [8.868, 6.838, 13.753], [1.136, 2.8, 11.759], [7.86, 2.851, 11.254], [6.432, 3.545, 13.588], [8.014, 2.541, 7.064], [8.266, 6.064, 8.732], [6.774, 0.222, 12.718], [0.682, 6.831, 7.607], [0.907, 7.991, 6.529], [10.471, 9.258, 11.628], [3.984, 7.792, 10.72], [1.533, 2.036, 8.426], [9.052, 9.795, 10.989], [8.243, 2.182, 8.636], [1.56, 5.108, 10.445], [2.145, 10.183, 7.448], [6.48, 2.259, 6.656], [1.528, 9.502, 11.168], [10.131, 0.107, 7.878], [10.202, 5.732, 6.951], [7.437, 5.303, 12.109], [7.892, 6.78, 6.239], [8.597, 5.654, 7.183], [3.987, 2.076, 7.466], [8.492, 9.428, 6.0], [9.092, 6.899, 11.129], [0.459, 4.098, 11.129], [3.889, 6.344, 9.969], [9.967, 3.517, 9.978], [5.31, 1.259, 7.097], [0.48, 10.253, 5.442], [3.734, 1.956, 10.06], [3.064, 2.584, 8.664], [1.363, 0.053, 9.96], [7.421, 8.08, 16.712], [2.675, 5.5, 9.299], [1.242, 4.741, 15.233], [8.897, 5.971, 12.397], [0.514, 4.602, 20.795], [4.764, 6.896, 14.762], [2.216, 8.666, 22.596], [2.1, 8.559, 15.541], [8.817, 6.759, 15.715], [6.35, -0.028, 18.217], [9.215, 8.666, 22.595], [6.73, 3.425, 15.598], [2.028, 6.002, 20.326], [3.967, 8.34, 24.409], [3.788, 4.918, 20.69], [2.021, 6.1, 14.826], [0.734, 9.805, 20.422], [2.212, 0.693, 22.395], [7.439, 8.79, 18.697], [0.897, 1.9, 16.658], [5.67, 5.145, 18.695], [5.715, 3.414, 22.595], [5.196, 2.394, 19.151], [9.216, 3.418, 22.598], [5.215, 6.287, 20.299], [5.842, 7.713, 19.054], [3.965, 0.647, 24.349], [0.464, 5.899, 24.36], [3.967, 9.779, 22.878], [7.885, 1.2, 13.382], [7.466, 5.898, 24.354], [2.217, 3.418, 22.593], [1.693, 4.501, 16.794], [7.44, 5.365, 16.062], [3.4, 7.531, 20.217], [5.851, 0.78, 20.13], [0.468, 3.088, 24.408], [7.43, 9.872, 20.595], [5.715, 7.194, 23.985], [0.465, 9.781, 22.879], [6.931, 3.635, 19.16], [7.464, 3.088, 24.41], [0.383, 7.226, 20.774], [0.465, 8.342, 24.408], [9.213, 0.694, 22.398], [9.312, 9.771, 18.513], [2.644, 9.606, 19.697], [7.373, 4.977, 20.776], [4.246, -0.337, 20.698], [10.489, 8.166, 19.039], [9.348, 5.667, 20.329], [9.215, 7.194, 23.986], [9.217, 5.945, 22.401], [3.967, 5.898, 24.357], [5.715, 1.942, 23.984], [5.713, 0.693, 22.398], [0.465, 0.648, 24.351], [6.311, -0.111, 16.119], [7.464, 8.339, 24.409], [3.546, 6.541, 17.578], [5.713, 5.941, 22.401], [10.252, 7.651, 16.801], [9.216, 1.943, 23.984], [2.215, 7.195, 23.989], [1.764, 8.624, 18.128], [8.659, 7.286, 19.334], [0.466, 4.533, 22.886], [5.716, 8.664, 22.593], [3.966, 4.532, 22.884], [7.466, 0.647, 24.356], [1.786, 6.876, 16.816], [7.466, 4.53, 22.883], [2.214, 5.945, 22.404], [2.216, 1.943, 23.981], [7.467, 9.781, 22.882], [3.965, 3.089, 24.409], [1.238, -0.173, 16.456], [8.271, 0.115, 15.729], [7.49, 2.056, 20.346], [10.302, 2.219, 19.049], [7.533, 2.896, 17.421], [9.37, 0.848, 20.114], [1.906, 3.607, 14.325], [3.881, 8.838, 14.244], [4.838, 9.046, 16.172], [0.89, 6.222, 18.614], [8.798, 2.68, 15.217], [10.427, 0.684, 14.345], [3.52, 2.589, 17.177], [9.877, 3.35, 17.235], [5.461, 6.613, 16.788], [8.862, 4.546, 18.743], [4.043, 4.992, 13.496], [2.787, 0.61, 15.136], [4.916, 4.334, 15.818], [10.159, 5.087, 15.49], [1.796, 1.573, 13.37], [5.606, 1.706, 15.939], [2.753, 0.468, 18.269]]}, "run_times": ["melt and quench of 2 cells with the learned potential PET-MAD, 64 runs (167 atoms): 2,176 to 5,663 s each on 4 vCPUs (AMD EPYC, Intel Xeon).", "r²SCAN relaxation, 126 runs (167 atoms): 623 to 8,731 s each on 16 vCPUs (AMD EPYC, Intel Xeon).", "HSE06 single point, 4 runs (167 atoms): 1,169 to 1,828 s each on 16 vCPUs (AMD EPYC, Intel Xeon).", "r²SCAN relaxation, with no result as it passed its time limit: 21,604 s on 16 vCPUs (Intel Xeon)."]}